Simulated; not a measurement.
{"formula": "Li2BaGeSe2S2", "space_group": "C2", "property": "spin–orbit splittings at the band edges", "method": {"name": "r²SCAN with spin–orbit coupling", "program": "dft", "known_error": "In our tests on 11 semiconductors with no atom heavier than tellurium, r²SCAN's split-off energies were typically 5% under the measured ones (in Carrier and Wei, arXiv:cond-mat/0403409), while its gaps are usually too narrow, and its spin splittings have had only one test against measurement (Sakano et al., arXiv:1205.3005)."}, "notes": ["The bands, and so the gap, were made self-consistent with spin–orbit coupling, with no atom moved.", "Coordinates of k are in the reciprocal axes of the conventional cell.", "The remaining notes are on the crystal's structure and ground state.", "The gap in r²SCAN is typically 20 to 30% too narrow, by our tests."], "values": {"r²SCAN_gap_without_the_coupling_eV": 2.08, "r²SCAN_gap_with_the_coupling_eV": 2.07, "valence_top_at": "zone-boundary point k = (1, 0, 0)", "conduction_bottom_at": "zone-boundary point k = (1, 0, 0)", "valence_spin_splitting_meV": 4, "valence_spin_splitting_coefficient_α_eV_Å": 0.09, "conduction_spin_splitting_meV": 0, "conduction_spin_splitting_coefficient_α_eV_Å": 0.05}, "structure": {"cell": {"a": 10.67, "b": 6.833, "c": 6.833, "beta": 128.83}, "sites": [["Li", "4c", 0.2493, 0, 0.2664], ["Ba", "2a", 0, 0.492, 0], ["Ge", "2b", 0, 0.0147, 0.5], ["Se", "4c", 0.1585, 0.8108, 0.8554], ["S", "4c", 0.1605, 0.1971, 0.4711]], "relaxed_in": "r²SCAN", "starting_structure": "a calculated one from the Open Quantum Materials Database"}, "ground_state": {"method": "r²SCAN", "program": "dft", "energy_above_hull_meV_per_atom": 5, "magnetic_order": "none"}, "notes_on_the_results": {"notes": ["Without the coupling, neither edge is a threefold level that lies clear of the other bands, so no split-off energy is given.", "Spins at the valence edge: the band's two branches lie 3.7 meV apart. The edge lies 0.022 Å⁻¹ from the zone-boundary point k = (1, 0, 0), where time reversal makes them meet, and under 1 meV higher than the band there. Near that point they part by 2αk, with a linear coefficient α of 0.09 eV Å roughly across [1 0 1] and 0.05 along it. The spins mix Rashba's pattern with a radial one. Their component along any one axis makes up at most 44% of their squared length, with each direction of k weighted by its splitting squared. Rashba's pattern makes up 26% of the spins' squared length, with the same weights.", "Spins at the conduction edge: the band's two branches lie within 1 meV of each other. Near the zone-boundary point k = (1, 0, 0) they part by 2αk, with a linear coefficient α of 0.05 eV Å along [1 0 −3] and under 0.05 across it. The spins mix Rashba's pattern with Dresselhaus's. Their component along any one axis makes up at most 61% of their squared length, with each direction of k weighted by its splitting squared. Rashba's pattern makes up 71% of the spins' squared length, with the same weights."]}, "run_times": {"this_property": ["r²SCAN+SOC single point with band energies (8 atoms, 60 k-points, with a search for the band edges over many further k-points): 82 s on 16 vCPUs (Intel Xeon)."]}}